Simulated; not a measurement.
{"formula": "CdZn4Te4S", "space_group": "Imm2", "property": "point defect", "of": {"defect": "Al on Zn's site", "site": ["Zn", "4d", 0, 0.4078, 0.0528]}, "method": {"name": "r²SCAN+rVV10 supercell at one k-point, searched from several starting structures in PBEsol, corrected for its size, and set against HSE06's band edges", "program": "VASP 6.6.1, with our DFT code for the band edges and the permittivity, and pydefect 0.10.1 for the correction", "known_error": "Twenty donors' levels were 0.15 eV from measured ones on average, but the seven deeper than 0.1 eV were 0.4 off and the worst 1.4; formation energies were 0.5 eV off for Schottky and Frenkel pairs, nearly all in halides, and a like calculation of neutral oxygen vacancies was 0.8 eV off."}, "notes": ["Charges from +1 to −1 were calculated, in a supercell of 50 atoms whose images lie 10.5 Å apart. There, at one mean-value k-point, away from Γ, VASP relaxed 13 defect structures with PBEsol, and then, with r²SCAN+rVV10, the best at each charge that the defect held. A relaxation stops, often at its first step in the second functional, once it is predicted to gain under 4 meV more in the first or 8 meV in the second, and that gain is counted. One that runs out of steps may have up to 50 meV left. The size correction (after Kumagai and Oba) uses a static permittivity of 10.2 to 10.3 by axis. Of two sites it is on the one that is lowest at a charge of +1, by 0.12 eV in PBEsol. Its other charges were started only there, and on another site its levels may differ.", "Only the nearest neighbours are listed, so longer bonds may be left out.", "The remaining notes are on the crystal's structure and ground state.", "The gap in r²SCAN+rVV10 is typically 20 to 30% too narrow, by our tests.", "With spin–orbit coupling a gap in r²SCAN+rVV10 is usually too narrow, so it needn't be nearer the real one than the gap without."], "values": {"host_band_gap_eV": 2.01, "stable_charges": [1, 0], "transition_levels": [{"charges": "+1/0", "above_valence_band_eV": 2.0, "below_conduction_band_eV": 0.02, "kind": "shallow donor"}], "formation_energy_with_fermi_level_at_valence_band_top_eV": {"+1": -0.53, "0": 1.46, "-1": 3.51}, "formation_energy_with_fermi_level_in_mid_gap_eV": 0.48, "growth_for_these_energies": {"favours_the_defect": "most", "chemical_potentials_from_elements_at_0_K_eV": {"Al": -0.42, "Zn": -0.04}, "in_equilibrium_with": ["the phases into which the crystal would decompose, in its place", "elemental Cd", "solid CdTe from the Materials Project", "solid ZnS from the Materials Project", "solid ZnTe from the Materials Project", "solid ZnAl₂S₄ from the Materials Project"]}}, "structure": {"cell": {"a": 4.276, "b": 21.19, "c": 6.039}, "sites": [["Cd", "2a", 0, 0, 0], ["Zn", "4d", 0, 0.2031, 0.0543], ["Zn", "4d", 0, 0.4078, 0.0528], ["Te", "4d", 0, 0.1009, 0.3018], ["Te", "4d", 0, 0.3045, 0.3023], ["S", "2b", 0, 0.5, 0.2638]], "relaxed_in": "r²SCAN+rVV10", "starting_structure": "a calculated one, made by putting other elements into a structure from the Materials Project or the Crystallography Open Database and relaxing it with the learned potential PET-OMat"}, "ground_state": {"method": "r²SCAN+rVV10", "program": "our DFT code", "energy_above_hull_meV_per_atom": 28, "magnetic_order": "none"}, "notes_on_the_results": {"notes": ["Aligned by the mean electrostatic potential, HSE06's valence-band top lies 0.26 eV below r²SCAN+rVV10's, and its conduction-band bottom 0.22 eV above r²SCAN+rVV10's, whose gap is 1.53 eV with the supercell's settings. These values leave out spin–orbit coupling, which narrows the ground state's gap by 0.20 eV. Unless it is said below, a deep level stays put while those edges move, so its depth changes by that edge's shift.", "The level (+1/0) is shallow: no deeper state of its electron was found by a search that began in PBEsol, and a hydrogen-like model with a calculated band mass of 0.14 free-electron masses binds it by roughly 0.018 eV. No negative state was found to be stable in the gap (though the crossing (+1/−1) lies only 0.01 eV inside the conduction band).", "At a charge of +1, it has 1 S at 2.29 Å and 3 Te at 2.63 to 2.66 Å, where Zn had 1 S at 2.33 Å and 3 Te at 2.63 to 2.66 Å.", "At a charge of −1 it or the atoms near it can rearrange, but the best such structure that was found misses being stable by 0.03 eV where it comes nearest: it has 1 S at 2.28 Å, 1 Cd at 2.59 Å and 2 Te at 2.72 to 2.75 Å, where Zn had 1 S at 2.33 Å and 3 Te at 2.63 to 2.66 Å (of which 1 Te is now 3.28 Å away), and lies 0.9 Å off the site, and one Cd atom has moved 0.7 Å off its site.", "These energies put the crystal 28 meV per atom above its competing phases of other formulas, which is within the functional's error, so it is taken as level with them, which narrows the chemical potentials' range or fixes them.", "With the Fermi level less than 0.53 eV above the valence-band top its energy is below zero, so it would form until it had pushed the Fermi level back."]}, "run_times": {"this_property": ["Our DFT code, r²SCAN single point (10 atoms, 36 k-points): 5 s on 4 vCPUs (AMD EPYC 9R45).", "Our DFT code, r²SCAN single point (10 atoms, 200 k-points): 8 s on 16 vCPUs (Intel Xeon).", "Our DFT code, r²SCAN single point with band energies, 3 runs (10 atoms): from 15 s (36 k-points, bands at 4 k-points) to 32 s (36 k-points, bands at 60 k-points) on 4 vCPUs (Intel Xeon), summing to 68 s.", "Our DFT code, HSE06 single point with band energies (10 atoms, 48 k-points, bands at 1 k-point): 57 s on 16 vCPUs (AMD EPYC).", "Our DFT code, r²SCAN DFPT Γ-point phonons, permittivity and Born charges with their ground state (10 atoms, 64 k-points, 432-point k-mesh for the density and further k-points of its own for the field's response): 7 s on one H100 GPU.", "pydefect, finite-size charge corrections, 13 runs: 2 to 3 s each on 4 vCPUs, summing to 35 s.", "Its runs, timed or not, include those on the perfect crystal, and any on an element, but not those behind its hull of competing phases."]}}